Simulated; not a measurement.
{"material": "amorphous Si₁O₁.₂₂N₀.₅₂ on SiGe", "family": "amorphous insulators on silicon, germanium and other cubic channels", "design": {"channel": "SiGe", "host": "Si", "guest": null, "share": 0.5, "nitrogen": 0.3}, "what": "one periodic stack of amorphous Si₁O₁.₂₂N₀.₅₂ and SiGe(001), with two interfaces", "formula": "Ge44N32O74Si97", "method": "A stack is periodic, with two abrupt interfaces on SiGe(001), and has no native oxide, interlayer, hydrogen or fixed charge. The insulator has just enough extra anions to take the electrons of the faces' cut bonds. The channel is an unstrained, ordered cell of eight atoms, and not a random alloy. The insulator was melted and quenched between the faces by the learned potential PET-MAD, with every mass set to 25 u, under restraints that keep the channel whole, its back bonds free of anions, the anions apart and the film unpolarised. Then r²SCAN relaxed it for up to about eight steps at one k-point, with the channel's inner planes held, and lined up the two sides by the potentials at their atoms. The insulator's edges are medians over 6 cells of the glass alone, which PET-MAD quenched and r²SCAN relaxed. They are from PBE0 with 1/ε∞ of exact exchange, in one snapshot of PET-MAD's zero-point and 300 K vibrations. The channel's edges are HSE06's at r²SCAN's lattice, with the valence edge raised as spin–orbit coupling raises r²SCAN's. The code is our DFT code, but for the channel's lattice and spin–orbit shift and the glass's ε∞, which are VASP's.", "check_against_measurements": {"summary": "This method failed its check, against internal photoemission from one group on 12 channels and photoemission from seven groups on silicon. Between channels, a change in the insulator's conduction edge over the channel's valence edge was 0.68 eV off (root mean square), where 0.5 was allowed and predicting no change gives 0.70. A change of insulator was 0.69 eV off for electrons, against 0.64, and 0.87 for holes, against 0.92. Without silica, both were about twice as far off as predicting no change. Against internal photoemission, the conduction edges of insulators other than silica lay 0.5 eV too low on silicon, on average, and 0.5 eV too high on germanium. Barriers for holes were 0.7 eV too high on average, and Al₂O₃'s and HfO₂'s on silicon 0.9 to 2.3 eV too high. Nine of the alloy channels weren't compared, SiGe among them. The channel's gap, which the barrier for electrons subtracts, is unchecked, as are the density, the permittivity and the bonds.", "properties": {}}, "caveats": ["The potential feels no long-range field, and it sets where the ions near the interface end up, and so the interface's dipole. Melting eight pairs again in r²SCAN moved their mean barriers by up to 0.7 eV, and the standard errors leave that out.", "A stack has a gap if r²SCAN gives it over 0.3 eV at its one k-point. The others are averaged in, and the mean is unsound if they are the majority.", "By our own rule, a cell is partly crystallised if its cations' strongest Bragg peak is over half a perfect crystal's. Glassy ones have 0.15 to 0.4 of it, and some lie between.", "The hybrid's gaps of these glasses can miss those of real films by about 2 eV either way. Silica's is 9.9 eV against a measured 8.9 (Afanas'ev and Stesmans, 2000)."], "this_stack": {"electron_barrier_ev": 2.188, "hole_barrier_ev": 3.509, "r2scan_gap_at_one_k_point_ev": 0.879}, "mean_of_all_stacks": {"electron_barrier_ev": null, "hole_barrier_ev": null, "percent_with_a_gap": 30.0}, "partly_crystallised": false, "strongest_bragg_peak_of_the_cations": 0.198, "mean_atom_of_the_channel_faces": {"bonds_to_insulator_anions": 1.875, "bonds_to_insulator_cations": 0.125, "bonds_along_the_face": 0.0, "share_with_under_four_bonds": 0.125}, "largest_force_left_ev_angstrom": 0.075, "quench_ps": 13.8, "structure_from_learned_potential": {"lattice_angstrom": [[11.106, 0.0, 0.0], [0.0, 11.106, 0.0], [0.0, 0.0, 32.285]], "sites_fractional": [["Si", 0.0087, 0.0278, 0.4333], ["Ge", 0.2213, 0.2355, 0.425], ["Si", 0.9736, 0.4498, 0.444], ["Ge", 0.2161, 0.7291, 0.4411], ["Si", 0.5261, 0.0747, 0.4319], ["Ge", 0.7493, 0.2749, 0.4221], ["Si", 0.4973, 0.5245, 0.4225], ["Ge", 0.7167, 0.7253, 0.4319], ["Si", 0.1003, 0.3773, 0.3872], ["Ge", 0.3765, 0.1362, 0.3842], ["Si", 0.1188, 0.8759, 0.3932], ["Ge", 0.3614, 0.6474, 0.3862], ["Si", 0.6074, 0.3842, 0.382], ["Ge", 0.8815, 0.1343, 0.3864], ["Si", 0.6066, 0.8895, 0.3956], ["Ge", 0.8851, 0.6467, 0.3885], ["Si", 0.0022, 0.2489, 0.3416], ["Ge", 0.2454, 0.9958, 0.3464], ["Si", 0.011, 0.7597, 0.344], ["Ge", 0.2427, 0.5012, 0.3461], ["Si", 0.5017, 0.2515, 0.3406], ["Ge", 0.745, 1.0, 0.3482], ["Si", 0.5031, 0.7578, 0.3457], ["Ge", 0.753, 0.5044, 0.3451], ["Si", 0.1223, 0.125, 0.301], ["Ge", 0.3778, 0.375, 0.301], ["Si", 0.1223, 0.625, 0.301], ["Ge", 0.3778, 0.875, 0.301], ["Si", 0.6223, 0.125, 0.301], ["Ge", 0.8778, 0.375, 0.301], ["Si", 0.6223, 0.625, 0.301], ["Ge", 0.8778, 0.875, 0.301], ["Si", 0.0027, 0.0, 0.258], ["Ge", 0.2472, 0.25, 0.258], ["Si", 0.0027, 0.5, 0.258], ["Ge", 0.2472, 0.75, 0.258], ["Si", 0.5027, 0.0, 0.258], ["Ge", 0.7472, 0.25, 0.258], ["Si", 0.5027, 0.5, 0.258], ["Ge", 0.7472, 0.75, 0.258], ["Si", 0.1223, 0.375, 0.215], ["Ge", 0.3778, 0.125, 0.215], ["Si", 0.1223, 0.875, 0.215], ["Ge", 0.3778, 0.625, 0.215], ["Si", 0.6223, 0.375, 0.215], ["Ge", 0.8778, 0.125, 0.215], ["Si", 0.6223, 0.875, 0.215], ["Ge", 0.8778, 0.625, 0.215], ["Si", 0.0027, 0.25, 0.172], ["Ge", 0.2472, 0.0, 0.172], ["Si", 0.0027, 0.75, 0.172], ["Ge", 0.2472, 0.5, 0.172], ["Si", 0.5027, 0.25, 0.172], ["Ge", 0.7472, 0.0, 0.172], ["Si", 0.5027, 0.75, 0.172], ["Ge", 0.7472, 0.5, 0.172], ["Si", 0.1223, 0.125, 0.129], ["Ge", 0.3778, 0.375, 0.129], ["Si", 0.1223, 0.625, 0.129], ["Ge", 0.3778, 0.875, 0.129], ["Si", 0.6223, 0.125, 0.129], ["Ge", 0.8778, 0.375, 0.129], ["Si", 0.6223, 0.625, 0.129], ["Ge", 0.8778, 0.875, 0.129], ["Si", 0.0035, 0.0008, 0.0866], ["Ge", 0.2509, 0.2477, 0.0849], ["Si", 0.012, 0.4939, 0.0841], ["Ge", 0.2498, 0.7451, 0.0834], ["Si", 0.5062, 0.9997, 0.0835], ["Ge", 0.7505, 0.2456, 0.0842], ["Si", 0.499, 0.5046, 0.0872], ["Ge", 0.749, 0.7482, 0.0872], ["Si", 0.1334, 0.3687, 0.0379], ["Ge", 0.3824, 0.1281, 0.0406], ["Si", 0.1227, 0.8782, 0.0444], ["Ge", 0.3728, 0.61, 0.0381], ["Si", 0.6281, 0.3885, 0.0473], ["Ge", 0.8896, 0.1243, 0.0392], ["Si", 0.6258, 0.8656, 0.041], ["Ge", 0.8895, 0.6306, 0.0471], ["Si", 0.0295, 0.2349, 0.9941], ["Ge", 0.2284, 0.0162, 0.9983], ["Si", 0.008, 0.7497, 0.002], ["Ge", 0.2802, 0.4571, 0.9819], ["Si", 0.5028, 0.2793, 0.0049], ["Ge", 0.8005, 0.946, 0.0018], ["Si", 0.5189, 0.7182, 0.0005], ["Ge", 0.7436, 0.5297, 0.0042], ["O", 0.068, 0.5319, 0.7327], ["O", 0.2435, 0.4451, 0.687], ["O", 0.431, 0.6116, 0.5245], ["Si", 0.6296, 0.1204, 0.4959], ["N", 0.4527, 0.3442, 0.5277], ["O", 0.4507, 0.6134, 0.8883], ["O", 0.1344, 0.6344, 0.6603], ["Si", 0.4347, 0.5922, 0.6153], ["O", 0.8054, 0.4336, 0.7059], ["Si", 0.9619, 0.3104, 0.9078], ["O", 0.2424, 0.471, 0.5216], ["O", 0.1182, 0.2662, 0.5468], ["O", 0.2139, 0.1655, 0.8098], ["Si", 0.9058, 0.6589, 0.6114], ["Si", 0.4025, 0.7345, 0.9079], ["Si", 0.6434, 0.0144, 0.8134], ["O", 0.7128, 0.0674, 0.9236], ["N", 0.2832, 0.4294, 0.8369], ["Si", 0.3316, 0.9055, 0.7018], ["O", 0.8448, 0.9057, 0.5479], ["O", 0.017, 0.2958, 0.743], ["Si", 0.2816, 0.2928, 0.8074], ["O", 0.7896, 0.5002, 0.8084], ["Si", 0.5977, 0.9805, 0.723], ["Si", 0.7138, 0.2718, 0.6248], ["O", 0.2369, 0.4796, 0.9271], ["O", 0.0198, 0.0737, 0.8408], ["Si", 0.8156, 0.0599, 0.8883], ["Si", 0.4016, 0.9415, 0.8475], ["O", 0.3278, 0.8202, 0.6619], ["N", 0.9985, 0.6066, 0.4385], ["O", 0.6264, 0.6286, 0.9862], ["N", 0.4183, 0.3526, 0.9673], ["O", 0.5696, 0.5522, 0.8228], ["Si", 0.1564, 0.1329, 0.5641], ["O", 0.447, 0.5485, 0.6642], ["O", 0.1949, 0.764, 0.5961], ["Si", 0.4832, 0.3529, 0.7541], ["Si", 0.6467, 0.0266, 0.6354], ["Si", 0.6033, 0.3517, 0.5415], ["O", 0.53, 0.3989, 0.8891], ["O", 0.2402, 0.6513, 0.7913], ["Si", 0.1644, 0.6279, 0.6097], ["Si", 0.6988, 0.8911, 0.5518], ["O", 0.0932, 0.3255, 0.8824], ["O", 0.8963, 0.6835, 0.9064], ["O", 0.1691, 0.1436, 0.6151], ["O", 0.655, 0.9937, 0.5185], ["Si", 0.7295, 0.5259, 0.4774], ["Si", 0.9546, 0.1717, 0.7251], ["N", 0.4768, 0.1189, 0.4826], ["O", 0.6194, 0.2099, 0.9822], ["N", 0.2819, 0.9581, 0.9478], ["Si", 0.0007, 0.9195, 0.7613], ["O", 0.2669, 0.8186, 0.735], ["Si", 0.3569, 0.9771, 0.5468], ["O", 0.3667, 0.8387, 0.8114], ["O", 0.6423, 0.2925, 0.6711], ["N", 0.9165, 0.7971, 0.6299], ["Si", 0.9068, 0.1241, 0.8124], ["N", 0.8205, 0.416, 0.4527], ["O", 0.032, 0.5971, 0.591], ["Si", 0.9716, 0.9315, 0.522], ["Si", 0.2226, 0.3915, 0.8873], ["N", 0.2999, 0.1154, 0.5403], ["O", 0.2694, 0.036, 0.6886], ["O", 0.3174, 0.2807, 0.8939], ["Si", 0.5215, 0.2037, 0.684], ["O", 0.8559, 0.9217, 0.895], ["Si", 0.931, 0.8212, 0.9209], ["Si", 0.3822, 0.4616, 0.6984], ["Si", 0.6945, 0.6097, 0.8045], ["O", 0.895, 0.83, 0.7779], ["N", 0.4036, 0.8651, 0.5198], ["O", 0.0657, 0.0221, 0.549], ["O", 0.5602, 0.1242, 0.7242], ["O", 0.066, 0.8702, 0.9105], ["O", 0.8028, 0.6316, 0.5771], ["O", 0.0131, 0.4569, 0.8071], ["O", 0.6212, 0.3198, 0.5907], ["N", 0.1321, 0.9079, 0.7915], ["O", 0.5105, 0.1804, 0.9119], ["Si", 0.1544, 0.0326, 0.8265], ["O", 0.6906, 0.579, 0.8898], ["Si", 0.2961, 0.5171, 0.7909], ["O", 0.3315, 0.9581, 0.5957], ["O", 0.8611, 0.5795, 0.6506], ["O", 0.0442, 0.3996, 0.4847], ["N", 0.6234, 0.5886, 0.4436], ["O", 0.8316, 0.3524, 0.6273], ["N", 0.2625, 0.276, 0.4781], ["Si", 0.1159, 0.5108, 0.6858], ["N", 0.2512, 0.9806, 0.8631], ["O", 0.0235, 0.4175, 0.6646], ["O", 0.6301, 0.3475, 0.7526], ["Si", 0.1622, 0.3531, 0.5088], ["N", 0.8118, 0.1906, 0.7146], ["O", 0.4122, 0.472, 0.4597], ["O", 0.2588, 0.7508, 0.8998], ["N", 0.8, 0.6667, 0.4824], ["N", 0.7748, 0.0635, 0.835], ["O", 0.0077, 0.8762, 0.7121], ["O", 0.4181, 0.2738, 0.7899], ["O", 0.102, 0.9437, 0.6435], ["O", 0.0946, 0.6703, 0.9756], ["O", 0.6715, 0.9591, 0.6795], ["Si", 0.5624, 0.5326, 0.8736], ["O", 0.5241, 0.004, 0.9659], ["N", 0.8846, 0.4296, 0.8822], ["Si", 0.9487, 0.6957, 0.4797], ["Si", 0.8802, 0.4434, 0.6629], ["Si", 0.3856, 0.4793, 0.5092], ["Si", 0.468, 0.7465, 0.5432], ["Si", 0.3197, 0.8222, 0.6128], ["O", 0.0493, 0.1334, 0.688], ["O", 0.7244, 0.744, 0.8259], ["Si", 0.2079, 0.8904, 0.906], ["N", 0.445, 0.7687, 0.9583], ["O", 0.6748, 0.238, 0.5206], ["N", 0.6253, 0.7518, 0.5431], ["N", 0.6707, 0.1338, 0.4448], ["O", 0.9437, 0.0081, 0.4785], ["Si", 0.3763, 0.2136, 0.5065], ["O", 0.5207, 0.1099, 0.6447], ["Si", 0.7522, 0.8037, 0.7796], ["O", 0.211, 0.3867, 0.7702], ["N", 0.4332, 0.7357, 0.5963], ["N", 0.4085, 0.4931, 0.7523], ["O", 0.897, 0.1795, 0.895], ["Si", 0.8886, 0.4124, 0.8298], ["N", 0.0232, 0.7986, 0.5034], ["N", 0.9573, 0.0679, 0.7651], ["O", 0.8067, 0.5036, 0.9554], ["N", 0.5089, 0.0331, 0.8294], ["N", 0.6708, 0.4865, 0.5255], ["Si", 0.8244, 0.553, 0.9093], ["O", 0.1212, 0.1257, 0.9808], ["O", 0.2905, 0.5479, 0.6049], ["Si", 0.0029, 0.8572, 0.6628], ["O", 0.6432, 0.935, 0.597], ["Si", 0.1513, 0.0728, 0.6592], ["O", 0.883, 0.27, 0.8147], ["Si", 0.0638, 0.4154, 0.7632], ["Si", 0.595, 0.1164, 0.9452], ["Si", 0.6678, 0.609, 0.5607], ["O", 0.5647, 0.5519, 0.5939], ["Si", 0.4442, 0.3094, 0.9162], ["O", 0.1237, 0.1143, 0.4402], ["Si", 0.2501, 0.8025, 0.7844], ["N", 0.4555, 0.8746, 0.8918], ["N", 0.9022, 0.839, 0.9739], ["Si", 0.4299, 0.9169, 0.9429], ["N", 0.9734, 0.3183, 0.9581], ["N", 0.6724, 0.9355, 0.7675], ["Si", 0.7334, 0.3116, 0.7177], ["N", 0.4357, 0.3158, 0.7036], ["O", 0.7039, 0.6758, 0.7578], ["O", 0.4677, 0.9179, 0.7179], ["O", 0.743, 0.1302, 0.6218]]}, "structure_after_r2scan": {"lattice_angstrom": [[11.106, 0.0, 0.0], [0.0, 11.106, 0.0], [0.0, 0.0, 32.285]], "sites_fractional": [["Si", 0.0075, 0.0231, 0.4328], ["Ge", 0.2178, 0.2309, 0.4254], ["Si", 0.9718, 0.4456, 0.4436], ["Ge", 0.2047, 0.718, 0.4408], ["Si", 0.5223, 0.0707, 0.4318], ["Ge", 0.7463, 0.2707, 0.4226], ["Si", 0.493, 0.5201, 0.4234], ["Ge", 0.7114, 0.7188, 0.4326], ["Si", 0.0988, 0.3729, 0.3878], ["Ge", 0.3737, 0.1352, 0.3844], ["Si", 0.1148, 0.8709, 0.3934], ["Ge", 0.36, 0.6454, 0.387], ["Si", 0.6036, 0.3801, 0.3833], ["Ge", 0.8789, 0.1321, 0.3867], ["Si", 0.6031, 0.8858, 0.3957], ["Ge", 0.8775, 0.6455, 0.3878], ["Si", 0.0001, 0.2468, 0.3415], ["Ge", 0.2424, 0.9927, 0.3465], ["Si", 0.0082, 0.7565, 0.3439], ["Ge", 0.2418, 0.4994, 0.3464], ["Si", 0.4999, 0.2498, 0.3406], ["Ge", 0.7424, 0.9975, 0.3479], ["Si", 0.4998, 0.754, 0.3452], ["Ge", 0.7497, 0.5004, 0.3453], ["Si", 0.1223, 0.125, 0.301], ["Ge", 0.3778, 0.375, 0.301], ["Si", 0.1223, 0.625, 0.301], ["Ge", 0.3778, 0.875, 0.301], ["Si", 0.6223, 0.125, 0.301], ["Ge", 0.8778, 0.375, 0.301], ["Si", 0.6223, 0.625, 0.301], ["Ge", 0.8778, 0.875, 0.301], ["Si", 0.0027, 0.0, 0.258], ["Ge", 0.2472, 0.25, 0.258], ["Si", 0.0027, 0.5, 0.258], ["Ge", 0.2472, 0.75, 0.258], ["Si", 0.5027, 0.0, 0.258], ["Ge", 0.7472, 0.25, 0.258], ["Si", 0.5027, 0.5, 0.258], ["Ge", 0.7472, 0.75, 0.258], ["Si", 0.1223, 0.375, 0.215], ["Ge", 0.3778, 0.125, 0.215], ["Si", 0.1223, 0.875, 0.215], ["Ge", 0.3778, 0.625, 0.215], ["Si", 0.6223, 0.375, 0.215], ["Ge", 0.8778, 0.125, 0.215], ["Si", 0.6223, 0.875, 0.215], ["Ge", 0.8778, 0.625, 0.215], ["Si", 0.0027, 0.25, 0.172], ["Ge", 0.2472, 0.0, 0.172], ["Si", 0.0027, 0.75, 0.172], ["Ge", 0.2472, 0.5, 0.172], ["Si", 0.5027, 0.25, 0.172], ["Ge", 0.7472, 0.0, 0.172], ["Si", 0.5027, 0.75, 0.172], ["Ge", 0.7472, 0.5, 0.172], ["Si", 0.1223, 0.125, 0.129], ["Ge", 0.3778, 0.375, 0.129], ["Si", 0.1223, 0.625, 0.129], ["Ge", 0.3778, 0.875, 0.129], ["Si", 0.6223, 0.125, 0.129], ["Ge", 0.8778, 0.375, 0.129], ["Si", 0.6223, 0.625, 0.129], ["Ge", 0.8778, 0.875, 0.129], ["Si", 0.0032, 0.0001, 0.0865], ["Ge", 0.252, 0.247, 0.0852], ["Si", 0.0115, 0.4939, 0.0847], ["Ge", 0.2498, 0.7443, 0.0838], ["Si", 0.5059, 0.9989, 0.0842], ["Ge", 0.7508, 0.2441, 0.0848], ["Si", 0.4982, 0.504, 0.0872], ["Ge", 0.751, 0.7463, 0.0872], ["Si", 0.1314, 0.3663, 0.0388], ["Ge", 0.3827, 0.1252, 0.0406], ["Si", 0.1228, 0.8766, 0.0447], ["Ge", 0.3718, 0.6094, 0.0379], ["Si", 0.6276, 0.3858, 0.048], ["Ge", 0.8873, 0.1246, 0.0389], ["Si", 0.6224, 0.8634, 0.0414], ["Ge", 0.8894, 0.6273, 0.0462], ["Si", 0.0307, 0.2325, 0.9953], ["Ge", 0.2282, 0.0141, 0.9993], ["Si", 0.008, 0.75, 0.0027], ["Ge", 0.2807, 0.4504, 0.9834], ["Si", 0.5036, 0.2751, 0.0061], ["Ge", 0.8017, 0.9407, 0.0059], ["Si", 0.5197, 0.7148, 0.0012], ["Ge", 0.7412, 0.5248, 0.005], ["O", 0.0665, 0.5236, 0.7332], ["O", 0.2417, 0.4363, 0.6876], ["O", 0.4291, 0.6037, 0.5258], ["Si", 0.6261, 0.1139, 0.4959], ["N", 0.4501, 0.3378, 0.528], ["O", 0.4502, 0.6101, 0.8885], ["O", 0.1325, 0.6259, 0.6611], ["Si", 0.4331, 0.5854, 0.6159], ["O", 0.804, 0.4265, 0.7065], ["Si", 0.962, 0.3062, 0.9086], ["O", 0.2395, 0.4639, 0.5235], ["O", 0.1133, 0.2609, 0.5472], ["O", 0.2127, 0.1589, 0.8104], ["Si", 0.9039, 0.6517, 0.612], ["Si", 0.4021, 0.7305, 0.9087], ["Si", 0.6406, 0.0095, 0.8144], ["O", 0.7145, 0.0632, 0.9256], ["N", 0.2808, 0.4242, 0.8375], ["Si", 0.3285, 0.8999, 0.7022], ["O", 0.8415, 0.9006, 0.5476], ["O", 0.0163, 0.2872, 0.7441], ["Si", 0.2799, 0.2866, 0.8087], ["O", 0.7879, 0.4953, 0.8088], ["Si", 0.5945, 0.9736, 0.7237], ["Si", 0.7109, 0.2649, 0.6254], ["O", 0.2377, 0.4739, 0.9283], ["O", 0.0175, 0.0696, 0.8415], ["Si", 0.8148, 0.0553, 0.8894], ["Si", 0.3981, 0.9367, 0.848], ["O", 0.3263, 0.8141, 0.6626], ["N", 0.9957, 0.6031, 0.4378], ["O", 0.6265, 0.6254, 0.9867], ["N", 0.4178, 0.3472, 0.9683], ["O", 0.5673, 0.5453, 0.8232], ["Si", 0.1514, 0.1273, 0.5639], ["O", 0.4451, 0.5405, 0.6647], ["O", 0.1928, 0.7577, 0.5972], ["Si", 0.4807, 0.3457, 0.7549], ["Si", 0.6434, 0.0193, 0.6359], ["Si", 0.6007, 0.345, 0.542], ["O", 0.5268, 0.394, 0.8896], ["O", 0.2386, 0.6454, 0.7912], ["Si", 0.1627, 0.6212, 0.6104], ["Si", 0.6955, 0.8848, 0.5516], ["O", 0.0928, 0.3215, 0.8827], ["O", 0.8923, 0.6794, 0.908], ["O", 0.1628, 0.1354, 0.6151], ["O", 0.6497, 0.9873, 0.5189], ["Si", 0.7284, 0.5197, 0.4778], ["Si", 0.9523, 0.1646, 0.7257], ["N", 0.4728, 0.1127, 0.4831], ["O", 0.6189, 0.2044, 0.9834], ["N", 0.281, 0.9535, 0.9487], ["Si", 0.9966, 0.9134, 0.7625], ["O", 0.2626, 0.8154, 0.7357], ["Si", 0.3513, 0.9701, 0.547], ["O", 0.3632, 0.8344, 0.8118], ["O", 0.6401, 0.2856, 0.6719], ["N", 0.912, 0.7895, 0.631], ["Si", 0.9038, 0.1191, 0.8133], ["N", 0.8191, 0.41, 0.4531], ["O", 0.0303, 0.5909, 0.5917], ["Si", 0.9677, 0.9262, 0.5211], ["Si", 0.2224, 0.3868, 0.8882], ["N", 0.2957, 0.1091, 0.5408], ["O", 0.2669, 0.0305, 0.6885], ["O", 0.3163, 0.2747, 0.8947], ["Si", 0.5192, 0.1968, 0.6848], ["O", 0.8552, 0.9171, 0.8955], ["Si", 0.9284, 0.817, 0.9225], ["Si", 0.3803, 0.4542, 0.699], ["Si", 0.6919, 0.604, 0.8052], ["O", 0.8913, 0.8237, 0.7791], ["N", 0.3987, 0.8564, 0.521], ["O", 0.0612, 0.0168, 0.5486], ["O", 0.5587, 0.1176, 0.7249], ["O", 0.0638, 0.8648, 0.9116], ["O", 0.8001, 0.6223, 0.5782], ["O", 0.011, 0.4491, 0.8076], ["O", 0.6185, 0.3126, 0.5913], ["N", 0.1279, 0.9018, 0.7926], ["O", 0.5108, 0.1759, 0.913], ["Si", 0.1514, 0.0266, 0.8275], ["O", 0.6894, 0.5724, 0.8899], ["Si", 0.2946, 0.5109, 0.7916], ["O", 0.3292, 0.9514, 0.5962], ["O", 0.8623, 0.5719, 0.6515], ["O", 0.0423, 0.3984, 0.4851], ["N", 0.6194, 0.5825, 0.4452], ["O", 0.8291, 0.3446, 0.6281], ["N", 0.2586, 0.2709, 0.4789], ["Si", 0.1143, 0.5019, 0.6863], ["N", 0.2478, 0.9742, 0.8639], ["O", 0.022, 0.4079, 0.6653], ["O", 0.6277, 0.3397, 0.7532], ["Si", 0.1583, 0.3482, 0.5092], ["N", 0.8099, 0.1844, 0.7152], ["O", 0.4056, 0.469, 0.4603], ["O", 0.2581, 0.7457, 0.9007], ["N", 0.7982, 0.6604, 0.483], ["N", 0.7721, 0.0579, 0.8362], ["O", 0.0035, 0.8701, 0.7132], ["O", 0.4163, 0.2675, 0.791], ["O", 0.0993, 0.9347, 0.6449], ["O", 0.0909, 0.6727, 0.9742], ["O", 0.6675, 0.9513, 0.68], ["Si", 0.5605, 0.5271, 0.8741], ["O", 0.5233, 0.9993, 0.9665], ["N", 0.8834, 0.4248, 0.8829], ["Si", 0.946, 0.6914, 0.4792], ["Si", 0.879, 0.4355, 0.6634], ["Si", 0.3817, 0.4727, 0.5099], ["Si", 0.4653, 0.7389, 0.5441], ["Si", 0.3182, 0.8156, 0.6135], ["O", 0.0462, 0.1252, 0.6886], ["O", 0.7203, 0.7387, 0.8265], ["Si", 0.2057, 0.8846, 0.9073], ["N", 0.4468, 0.7653, 0.9586], ["O", 0.671, 0.2301, 0.5214], ["N", 0.6228, 0.7449, 0.5441], ["N", 0.667, 0.128, 0.445], ["O", 0.9395, 0.0027, 0.4778], ["Si", 0.3726, 0.2076, 0.5067], ["O", 0.5181, 0.1034, 0.6455], ["Si", 0.7485, 0.7974, 0.7802], ["O", 0.2092, 0.3797, 0.7711], ["N", 0.4314, 0.7288, 0.5973], ["N", 0.406, 0.4854, 0.7529], ["O", 0.8958, 0.1755, 0.8953], ["Si", 0.8861, 0.4069, 0.8305], ["N", 0.021, 0.7932, 0.5034], ["N", 0.9528, 0.0615, 0.7661], ["O", 0.8029, 0.4959, 0.9559], ["N", 0.5056, 0.0282, 0.8298], ["N", 0.6693, 0.479, 0.5262], ["Si", 0.8226, 0.5475, 0.9102], ["O", 0.1223, 0.1238, 0.9818], ["O", 0.2888, 0.5416, 0.6058], ["Si", 0.998, 0.8503, 0.6639], ["O", 0.6412, 0.929, 0.5973], ["Si", 0.1476, 0.0654, 0.6594], ["O", 0.8778, 0.2647, 0.8151], ["Si", 0.0624, 0.4077, 0.7638], ["Si", 0.595, 0.1117, 0.9462], ["Si", 0.6658, 0.6016, 0.5611], ["O", 0.5629, 0.5453, 0.5945], ["Si", 0.4428, 0.3039, 0.9173], ["O", 0.1248, 0.1061, 0.4412], ["Si", 0.2466, 0.7973, 0.7851], ["N", 0.453, 0.8709, 0.8922], ["N", 0.899, 0.8387, 0.9751], ["Si", 0.4289, 0.9129, 0.9433], ["N", 0.9758, 0.3148, 0.9586], ["N", 0.6689, 0.9292, 0.7684], ["Si", 0.7312, 0.3053, 0.7184], ["N", 0.4332, 0.308, 0.7045], ["O", 0.7011, 0.6695, 0.7585], ["O", 0.4637, 0.9126, 0.7191], ["O", 0.7405, 0.1232, 0.6232]]}, "definitions": "The barrier for holes is the channel's valence edge less the insulator's, and that for electrons is the insulator's conduction edge less the channel's. By our own rule, the glass's valence edge passes over one filled level for every 20 anions, which in oxides usually puts it 0.2 to 0.7 eV under the highest, and with nitrogen can put it further. Its conduction edge passes over up to as many empty levels that are spread over fewer than ten atoms.", "notes_on_the_results": {"why_null": "Most of this design's stacks have no gap, so charge can cross their interfaces and pin the line-up. The mean barriers are left null, as are those of each stack with no gap."}, "run_times": ["r²SCAN and HSE06 on the channel's crystal in our DFT code (8 atoms): 40 s on 16 vCPUs (AMD EPYC).", "melt, quench and vibrations of the glass with PET-MAD, 6 runs (118 atoms): 2,823 to 2,901 s each on 4 vCPUs (AMD EPYC).", "r²SCAN relaxation of the glass in our DFT code, 6 runs (118 atoms): 81 to 374 s each on 16 vCPUs (AMD EPYC, Intel Xeon).", "levels of the glass in our DFT code, once with HSE06 and twice with dielectric-dependent PBE0, 6 runs (118 atoms): 159 to 203 s each on 16 vCPUs (AMD EPYC).", "melt and quench of the insulator on the channel with PET-MAD, 10 runs (247 atoms): 630 to 1,449 s each on 16 vCPUs (AMD EPYC, Intel Xeon).", "r²SCAN relaxation of the stack in our DFT code, 10 runs (247 atoms): 194 to 382 s each on 16 vCPUs (AMD EPYC, Intel Xeon)."]}